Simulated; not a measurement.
{"formula": "Rb3Ag2MgF9", "space_group": "P-3m1", "property": "relaxed structure and formation energy", "method": {"name": "r²SCAN", "program": "dft", "known_error": "On oxides and halides in our tests, it missed measured formation enthalpies by 0.07 eV per atom and volumes by 1% on average. Its competing phases and elements may have used any of our builds. Put on one zero, their energies agreed within 0.13 meV per atom in nine of ten, but about one magnetic run in fifty ended in another state."}, "notes": ["A learned potential took the relaxation's first steps, and DFT finished it. No distortion of lower symmetry was looked for, except any that an order of spins or orbitals brings, so the crystal may be unstable against one.", "The hull is built from a list of measured and predicted phases of these elements, in the same method. Most of those were relaxed by a learned potential and then loosely by DFT, which in a few left the potential's cell as it was.", "In our tests the cohesive energies of 22 transition metals missed by 0.4 eV per atom on average, and a compound carries its elements' errors in proportion.", "A label such as Rb1 counts that element's sites, in the structure's order.", "The formation energy is relative to bcc Rb, fcc Ag, hcp Mg and F₂ molecules.", "Our list of phases has no other structure of this formula, so none was compared.", "Its gap is called direct or indirect in the zone of the magnetic cell, which is twice as large as the crystal's primitive cell and folds its bands.", "r²SCAN can choose the wrong magnetic order, or give one to a crystal that really has none."], "caution": "Some of these results are doubtful; see the notes after them.", "structure": {"cell": {"a": 6.015, "c": 7.376}, "sites": [["Rb", "1a", 0, 0, 0], ["Rb", "2d", "1/3", "2/3", 0.336], ["Ag", "2d", "1/3", "2/3", 0.8236], ["Mg", "1b", 0, 0, 0.5], ["F", "3e", 0.5, 0, 0], ["F", "6i", 0.1563, 0.8437, 0.656]], "relaxed_in": "r²SCAN", "before_relaxation": {"source": "a calculated one from the Alexandria database", "space_group": "P-3m1", "cell": {"a": 6.121, "c": 7.51}, "sites": [["Rb", "1a", 0, 0, 0], ["Rb", "2d", "1/3", "2/3", 0.336], ["Ag", "2d", "1/3", "2/3", 0.8239], ["Mg", "1b", 0, 0, 0.5], ["F", "3e", 0.5, 0, 0], ["F", "6i", 0.1563, 0.8437, 0.6558]]}}, "values": {"formation_energy_eV_per_atom": -2.541, "energy_above_hull_meV_per_atom": 17, "cohesive_energy_eV_per_atom": 3.71, "band_gap_eV": 0.26, "gap_is_direct": true, "least_direct_gap_eV": 0.26, "density_g_per_cm3": 4.8, "volume_Å3_per_atom": 15.41, "magnetic_order": "antiferromagnetic", "kind_of_order_is_decided_in_this_method": true, "net_moment_μB_per_formula_unit": 0.0, "dimensions_of_bonding": 3, "is_polar": false, "nearest_neighbours_Å": {"Mg–F": 1.99, "Ag–F": 2.17, "Rb–F": 3.0}, "neighbours": {"Rb1": "12 F at 3.01 Å [RbF₁₂ cuboctahedron]", "Rb2": "12 F (3 at 3.00, 6 at 3.01 and 3 at 3.03 Å) [RbF₁₂ cuboctahedron]", "Ag": "6 F (3 at 2.17 and 3 at 2.22 Å) [AgF₆ octahedron]", "Mg": "6 F at 1.99 Å [MgF₆ octahedron]", "F1": "2 Ag at 2.17 Å (180° apart) and 4 Rb (2 at 3.01 and 2 at 3.03 Å)", "F2": "1 Mg at 1.99 Å, 1 Ag at 2.22 Å and 4 Rb (1 at 3.00 and 3 at 3.01 Å)"}, "shortest_distances_of_other_pairs_Å": {"Rb–Ag": 3.6, "Rb–Mg": 3.68}, "lowest_mixture_of_other_formulas": [{"formula": "RbAgF3", "space_group": "I4/mcm", "share_of_atoms": 0.667, "formation_energy_eV_per_atom": -2.067, "structure_is_from": "the Materials Project"}, {"formula": "RbMgF3", "space_group": "Pm-3m", "share_of_atoms": 0.333, "formation_energy_eV_per_atom": -3.541, "structure_is_from": "the Materials Project"}], "energy_above_that_mixture_meV_per_atom": 17}, "notes_on_the_results": {"notes": ["Through its 6 F, Ag shares corners with 3 Ag (Ag–F–Ag 180°) and 3 Mg. Through its 6 F, Mg shares corners with 6 Ag. That count leaves out Rb.", "In its magnetic order, a distortion strains the crystal by up to 1.0% and shifts atoms by up to 0.03 Å, which is averaged out in the structure that is given. Before that averaging, Ag has 6 F at 2.15 to 2.24 Å.", "Without a U, the gap in r²SCAN of a compound with moments on an open d shell can be several times too narrow."]}, "run_times": {"relaxation_and_ground_state": ["The learned potential PET-MAD, first guess at the structure, which DFT may not use (15 atoms): 15 s on 4 vCPUs (AMD EPYC).", "r²SCAN single point, 3 runs (15 atoms): from 6 s (36 k-points, spin-polarised) to 24 s (144 k-points, spin-polarised, light settings) on 4 vCPUs, summing to 36 s.", "r²SCAN single point, 9 runs (spin-polarised): from 9 s (30 atoms, 72 k-points, light settings) to 44 s (30 atoms, 224 k-points) on 16 vCPUs, summing to 2.5 min.", "r²SCAN relaxation, 2 runs (spin-polarised): 9 s (15 atoms, 144 k-points, 5 steps) and 24 s (30 atoms, 48 k-points, 4 steps) on 16 vCPUs (Intel Xeon).", "r²SCAN single point (15 atoms, 144 k-points, spin-polarised, light settings): 55 s on 4 vCPUs (AMD EPYC).", "r²SCAN single point with band energies, 2 runs (30 atoms, 224 k-points, spin-polarised): 75 s (bands at 22 k-points) and 1.7 min (bands at 112 k-points) on 16 vCPUs (Intel Xeon).", "Together these used 1.7 vCPU-hours."]}}